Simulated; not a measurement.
{"formula": "Ra2YNbO6", "space_group": "Fm-3m", "property": "spin–orbit splittings at the band edges", "method": {"name": "r²SCAN with spin–orbit coupling", "program": "dft", "known_error": "In our tests on 11 semiconductors with no atom heavier than tellurium, r²SCAN's split-off energies were typically 5% under the measured ones (in Carrier and Wei, arXiv:cond-mat/0403409), while its gaps are usually too narrow, and its spin splittings have had only one test against measurement (Sakano et al., arXiv:1205.3005)."}, "notes": ["The bands, and so the gap, were made self-consistent with spin–orbit coupling, with no atom moved.", "The crystal has an inversion, which with time reversal keeps every level twofold, so no band's spins are split.", "The remaining notes are on the crystal's structure and ground state.", "Nearly all the compounds of Ra from which the hull is built are copies of like elements' compounds, so a missing competing phase is likelier than usual.", "In a wide-gap oxide of Ti, V, Nb, Ta, Mo or W, the gap in r²SCAN is typically 0 to 15% below the measured edge of absorption, by our tests."], "values": {"r²SCAN_gap_without_the_coupling_eV": 3.49, "r²SCAN_gap_with_the_coupling_eV": 3.49, "valence_top_at": "Γ", "conduction_bottom_at": "X", "valence_spin_splitting_meV": 0, "valence_spin_splitting_coefficient_α_eV_Å": 0, "conduction_spin_splitting_meV": 0, "conduction_spin_splitting_coefficient_α_eV_Å": 0}, "structure": {"cell": {"a": 8.541}, "sites": [["Ra", "8c", 0.25, 0.25, 0.25], ["Y", "4a", 0, 0, 0], ["Nb", "4b", 0.5, 0.5, 0.5], ["O", "24e", 0.2649, 0, 0]], "relaxed_in": "r²SCAN", "starting_structure": "a guess, made by putting other elements into another crystal's structure, with its cell estimated from like compounds, by learned potentials and a fit to DFT's volumes"}, "ground_state": {"method": "r²SCAN", "program": "dft", "energy_above_hull_meV_per_atom": 0, "magnetic_order": "none"}, "notes_on_the_results": {"notes": ["Without the coupling, the valence edge at Γ is a threefold level. With it, the second pair of levels there lies under 1 meV lower than the first, and the third 17 meV lower. The closest fit to one threefold level has a split-off energy of 17 meV. That doesn't count as a value, since without the coupling another level lies only 190 meV beyond it, and may be among those pairs.", "Without the coupling, the conduction edge isn't a threefold level that lies clear of the other bands, so it gets no split-off energy."]}, "run_times": {"this_property": ["r²SCAN+SOC single point with band energies (10 atoms, 4×4×4 k-mesh, with a search for the band edges over many further k-points): 42 s on 16 vCPUs (Intel Xeon)."]}}